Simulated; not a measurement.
{"formula": "PdCu2Zn", "space_group": "I-4m2", "property": "Bader charges", "method": {"name": "r²SCAN, with Bader's analysis of the density", "program": "our DFT code", "known_error": "In our tests on over 100 crystals, our DFT code's and VASP's mean charges of an element differed by 0.01 e in the median, and by about 0.3 e at most, in perchlorates, where our DFT code's match a calculation with all the electrons."}, "notes": ["A Bader charge is not an oxidation state: in a salt it's usually smaller, and in an alloy it also counts how the atoms share the space.", "Our own script averages the atoms' charges, and gives any maximum of the density on a bond between two like atoms of a non-metal or metalloid to those atoms.", "Electrons between the atoms, as in an electride, count as an atom's unless the density has a maximum there."], "structure": {"cell": {"a": 3.75, "c": 7.276}, "sites": [["Pd", "2a", 0, 0, 0], ["Cu", "2b", 0, 0, 0.5], ["Cu", "2c", 0, 0.5, 0.25], ["Zn", "2d", 0, 0.5, 0.75]], "relaxed_in": "r²SCAN", "starting_structure": "a calculated one from the Alexandria database"}, "values": {"mean_charges_e": {"Pd": -0.51, "Cu": 0.07, "Zn": 0.38}, "mean_basin_volumes_Å3": {"Pd": 16.3, "Cu": 11.8, "Zn": 11.4}}, "ground_state": {"method": "r²SCAN", "program": "our DFT code", "energy_above_hull_meV_per_atom": 49, "magnetic_order": "none"}, "notes_on_the_results": {"notes": ["The remaining notes are on the crystal's structure and ground state.", "Another structure of this formula, one built by analogy in space group P4/mmm, lies 25 meV per atom below the crystal."]}, "run_times": {"this_property": ["Our DFT code, r²SCAN single point with Bader charges (4 atoms, 4,500 k-points): 55 s on 4 vCPUs (Intel Xeon)."]}}